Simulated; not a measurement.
{"formula": "BaCdO2", "space_group": "Pnma", "property": "relaxed structure and formation energy", "method": {"name": "r²SCAN", "program": "dft", "known_error": "On oxides and halides in our tests, it missed measured formation enthalpies by 0.07 eV per atom and volumes by 1% on average. Its competing phases and elements may have used one too. Put on one zero, their energies agreed within 0.13 meV per atom in nine of ten, but about one magnetic run in fifty ended in another state."}, "notes": ["The hull is built from a list of measured and predicted phases of these elements, in the same method. Most of those were relaxed by a learned potential and then loosely by DFT, which in a few left the potential's cell as it was.", "A label such as O1 counts that element's sites, in the structure's order.", "The formation energy is relative to bcc Ba, hcp Cd and O₂ molecules.", "The gap of an oxide of Zn, Cd, In or tetravalent Sn in r²SCAN is often half the real one."], "values": {"formation_energy_eV_per_atom": -2.054, "energy_above_hull_meV_per_atom": 0, "cohesive_energy_eV_per_atom": 4.25, "band_gap_eV": 1.47, "gap_is_direct": false, "least_direct_gap_eV": 1.55, "density_g_per_cm3": 6.91, "volume_Å3_per_atom": 16.92, "magnetic_order": "none", "dimensions_of_bonding": 3, "is_polar": false, "nearest_neighbours_Å": {"Cd–O": 2.25, "Ba–O": 2.72}, "neighbours": {"Ba": "7 O (4 at 2.72, 1 at 2.79 and 2 at 2.88 Å)", "Cd": "5 O at 2.25 to 2.44 Å [CdO₅ trigonal bipyramid]", "O1": "2 Cd at 2.25 and 2.36 Å (178° apart) and 4 Ba at 2.72 Å", "O2": "3 Cd (2 at 2.26 and 1 at 2.44 Å) and 3 Ba (1 at 2.79 and 2 at 2.88 Å)"}, "shortest_distances_of_other_pairs_Å": {"Cd–Cd": 3.35, "Ba–Cd": 3.52, "Ba–Ba": 3.67}, "lowest_mixture_of_other_formulas": [{"formula": "Ba2CdO3", "space_group": "Pnma", "share_of_atoms": 0.75, "formation_energy_eV_per_atom": -2.29, "structure_is_by_analogy": true}, {"formula": "CdO", "space_group": "Fm-3m", "share_of_atoms": 0.25, "formation_energy_eV_per_atom": -1.257, "structure_is_from": "the Materials Project"}], "energy_above_that_mixture_meV_per_atom": -22}, "measured": ["Measured at an unlisted temperature: a = 6.168 Å, b = 3.660 Å and c = 11.950 Å (Zeitschrift für anorganische und allgemeine Chemie 314, 144, 1962; COD 1540013). The relaxed volume is 0.3% larger. In the measured cell, the relaxed fractional coordinates put every atom within 0.18 Å of its measured place.", "Measured: volume 16.86 Å³/atom (diffraction)."], "structure": {"cell": {"a": 6.162, "b": 3.67, "c": 11.968}, "sites": [["Ba", "4c", 0.1024, 0.25, 0.1425], ["Cd", "4c", 0.4072, 0.25, 0.8931], ["O", "4c", 0.1451, 0.25, 0.749], ["O", "4c", 0.2192, 0.25, 0.4819]], "relaxed_in": "r²SCAN", "before_relaxation": {"source": "a measured one from the Crystallography Open Database", "space_group": "Pnma", "cell": {"a": 6.168, "b": 3.66, "c": 11.95}, "sites": [["Ba", "4c", 0.1046, 0.25, 0.1424], ["Cd", "4c", 0.4041, 0.25, 0.8926], ["O", "4c", 0.151, 0.25, 0.752], ["O", "4c", 0.236, 0.25, 0.47]]}}, "notes_on_the_results": {"notes": ["DFT reaches this structure both by itself and after a learned potential has taken the relaxation's first steps. No distortion of lower symmetry was looked for, except any that an order of spins or orbitals brings, so the crystal may be unstable against one.", "Through its 7 O, Ba shares faces with 2 Ba, edges with 4 Ba and 7 Cd, and corners with 4 Ba and 3 Cd. Through its 5 O, Cd shares edges with 7 Ba and 2 Cd, and corners with 3 Ba and 4 Cd (Cd–O–Cd 109 to 178°).", "Learned potentials relaxed some other structures of this formula and put them higher, and DFT didn't calculate them. The nearest are in space groups P3_121 and R-3m, and are estimated to lie about 70 and 190 meV per atom higher.", "The relaxed crystal is itself among the listed phases, one from the Materials Project, and the Materials Project or the COD lists a sample in its space group.", "No moments survive from a start with parallel spins.", "The band gap is indirect, from a point near k = (0, 0.41, 0) to Γ. The least direct gap lies at Γ. Here k is in the reciprocal axes of the conventional cell."]}, "run_times": {"relaxation_and_ground_state": ["r²SCAN single point, 3 runs (16 atoms): from 19 s (36 k-points, spin-polarised) to 22 s (162 k-points) on 4 vCPUs (AMD EPYC), summing to 60 s.", "r²SCAN relaxation, 2 runs (16 atoms): 16 s (24 k-points, 4 steps) and 20 s (36 k-points, 5 steps) on 4 vCPUs (AMD EPYC).", "r²SCAN single point with band energies (16 atoms, 36 k-points, bands at 79 k-points): 7 s on 16 vCPUs (AMD EPYC).", "r²SCAN single point with band energies (16 atoms, 36 k-points, bands at 11 k-points): 13 s on 4 vCPUs (AMD EPYC).", "Together these used 9.1 vCPU-minutes."]}}